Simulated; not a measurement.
{"material": "rutile TiO₂ with 1 Pb for Ti and 2 interstitial H in 16 formula units, in the lowest arrangement found, stress-free", "wanted": "its permittivity, soft modes and gap, as a capacitor's dielectric", "series": ["rutile TiO₂ with 1 M for Ti and 2 interstitial H in 16 formula units, in the lowest arrangement found, stress-free: M changes", "rutile TiO₂ with 1 Pb for Ti in 16 formula units, made neutral, in the lowest arrangement found, stress-free: what makes it neutral changes", "rutile TiO₂ with n times 1 Pb for Ti and 2 interstitial H, in the lowest arrangement found, stress-free: the share changes"], "method": "Plane-wave PAW DFT in VASP 6.6.1 (a patched build, r10), at 0 K and without spin, in a neutral periodic cell, Ti₁₅PbH₂O₃₂. It has a cutoff of 600 eV, mostly the GW potentials, a correction for Pulay stress, and 8 k-points, moved a quarter of a step off Γ. The learned potential PET-MAD relaxed all 294 distinct arrangements of the added and missing atoms. It then searched for distortions from 222 shaken starts, and PBEsol relaxed its lowest 6 minima and went on from the lowest. The arrangements had two searches, of which the second and longer favoured symmetric ones, and replaced the first only if PBEsol put it 3 meV per formula unit lower. Each functional relaxed the atoms and the lattice itself, and went on downhill wherever a vibration at Γ was unstable, alone or with a strain, whose stiffness was taken from the learned potential. So only distortions with this cell's period were tried. Force constants are by central differences: along all 147 directions in PBEsol, and along the soft and polar ones (23 in r²SCAN+rVV10 and 29 in the LDA) in the others, with PBEsol's between the rest. Optical permittivities and Born charges are by perturbation theory, which VASP doesn't have for meta-GGAs. So each permittivity that is labelled r²SCAN+rVV10 has that functional's structure and forces, but PBEsol's optical part and Born charges on that structure. For fields of 1 MV/cm, the atoms are relaxed at fixed strain under the field's forces on their zero-field Born charges, with the symmetry that the field leaves. Gaps are on a finer mesh through Γ. A hybrid's is for the r²SCAN+rVV10 structure, as PBEsol's gap there plus the hybrid's change from it on a coarse mesh. The dielectric-dependent hybrid is PBE0 with its share of exact exchange set to 1 over PBEsol's mean optical permittivity there.", "definitions": "Permittivities are relative and at fixed strain, for one domain with classical ions at 0 K, and have no part from moving walls, hopping defects or carriers. a, b and c are the conventional axes of the ideal rutile structure, as this cell deforms them. Where it shears them, values along a, b and c are along the three perpendicular directions that lie nearest to them. A mean is a third of the trace. A numerical range is for every force constant being 0.1 eV/Å² stiffer or softer, and a permittivity is given as over a value where a direction that carries a dipole is too flat to resolve. The permittivity between two fields is the change in electric displacement over the change in field, each applied to the relaxed cell. An axis's soft mode is the lowest transverse vibration that gives at least a tenth of the ions' permittivity along it, or else the one that gives most. Where several give about a tenth, a slight change in the forces can change which that is. A negative frequency is an imaginary one. A polar distortion is one that allows a polarisation which the ions on their ideal sites wouldn't, and may be only a dopant's off-centring. Shifts are from the nearest ideal sites, less the anions' mean shift. Their polarisation has no part from the electrons, and includes that of the atoms that move around a dopant or vacancy, which isn't ferroelectricity. Space groups hold within 0.012 Å, and coordinations are Hoppe's effective ones. A cell's framework is the bonds of the cations on Ti's sites, up to 1.3 times each one's mean length. The cell counts as its phase while it keeps most of the ideal framework's bonds, gains few others, and keeps roughly its shape, so it may be tilted, distorted, or rebuilt around a dopant.", "known_errors": ["Against measurements, where the first method is judged by marks that were set beforehand. In these checks alone, a cell with any polar distortion counts as having a 1/ε of 0, since none of the measured crystals is ferroelectric.", "1/ε of rutile, anatase, SnO₂ and GeO₂ at room temperature, in r²SCAN+rVV10, PBEsol and the LDA: 7 values are off by a mean 27%, 31% and 21%, or with signs −23%, −31% and −19% (mark 20%). That misses.", "1/ε of rutile, titanates and BaZrO₃ under 50 K, in r²SCAN+rVV10, PBEsol and the LDA: 6 values are off by a mean 32%, 49% and 31%, or with signs −27%, −49% and −2.7% (mark 20%). That misses.", "1/ε between undoped oxides or their axes, in r²SCAN+rVV10, PBEsol and the LDA: 20 changes are off by 23%, 24% and 26% of their mean size (mark 50%); the sign is right in 20, 20 and 20 of 20 (mark 80%). That passes. Scored again afterwards, with each polar cell's own permittivity: 20 changes are off by 24%, 26% and 26% of their mean size; the sign is right in 20, 19 and 20 of 20.", "1/ε with doping or alloying, in rutile, perovskites and MgO, where Al in rutile has only a sign, in r²SCAN+rVV10, PBEsol and the LDA: 7 changes are off by 132%, 122% and 136% of their mean size (mark 50%); the sign is right in 8, 5 and 7 of 10 (mark 80%). That misses. Scored again afterwards, with each polar cell's own permittivity: 7 changes are off by 62%, 72% and 63% of their mean size; the sign is right in 8, 6 and 7 of 10.", "SrTiO₃'s permittivity between ±1 MV/cm at room temperature, from a fit that is probably extrapolated, and which of two directions in rutile a field lowers more, in r²SCAN+rVV10, PBEsol and the LDA: 1 value is off by 39%, 54% and 17%, or with signs 39%, 54% and 17% (mark 30%); the sign is right in 1, 1 and 1 of 1 (mark 100%). That misses.", "Undoped oxides' soft modes at room temperature, in r²SCAN+rVV10, PBEsol and the LDA: 11 values are off by a mean 17%, 27% and 15%, or with signs −14%, −27% and −9% (mark 15%). That misses.", "Undoped oxides' lattice constants at room temperature, in r²SCAN+rVV10, PBEsol and the LDA: 12 values are off by a mean 0.2%, 0.3% and 1.2%, or with signs −0.2%, −0.3% and −1.2% (mark 0.5%). That passes.", "Undoped oxides' optical permittivity, which for the first method is PBEsol's on its structure, in r²SCAN+rVV10, PBEsol and the LDA: 7 values are off by a mean 15%, 16% and 15%, or with signs 15%, 16% and 15% (mark 10%). That misses.", "Undoped oxides' gaps, mostly optical ones, in HSE06, the dielectric-dependent hybrid, r²SCAN+rVV10, PBEsol and the LDA: 18 values are off by a mean 8%, 6%, 29%, 42% and 40%, or with signs −2.6%, 3.0%, −29%, −42% and −40% (mark 10%); 11 changes are off by 38%, 20%, 38%, 48% and 43% of their mean size (mark 50%); the sign is right in 10, 11, 10, 9 and 10 of 11 (mark 80%). That passes.", "Undoped rutile TiO₂ is much too soft here. Its permittivity in r²SCAN+rVV10 is about 270 along a and 440 along c, against a measured 90 and 167 at room temperature, and 115 and 251 at 4 K (Samara and Peercy). So it probably turns polar too readily with strain or dopants. In PBEsol even the stress-free crystal distorts, by its vibration at (½, ½, ¼), which the real one doesn't.", "A ferroelectric cell's permittivity is that of one frozen domain. So a dopant or strain that makes it more polar can lower it here, and yet raise it at room temperature, by bringing the Curie point nearer. No such permittivity has a check against measurements.", "A finer k-mesh moved a soft mode's force constant by up to 0.1 eV/Å² in rutile, anatase and SrTiO₃, which is about 3% of a permittivity of 100, and 30% of one of 1,000. Equivalent axes can differ by as much. Four cases were repeated whole on finer meshes, which moved their gaps by under 1%.", "In the first 63 repeats in Quantum ESPRESSO, with other potentials, PBEsol's 1/ε differed by a median 3%. Soft crystals differed more: KTaO₃'s permittivity was about 330 here and 2,500 there, and BaO's 109 and 75.", "A doped cell is one arrangement, and not an average over them. So the arrangement, and the cell's shape, can decide the sign of a change, and of a trend with the share.", "The learned potential slightly favours polar forms. Of the first 135 cells that were searched again from another seed, two ended lower, by 1 and 4 meV per formula unit. "], "doubts": ["Some of these results are doubtful; see the notes after them."], "static_permittivity_along_a_b_c": {"r²SCAN+rVV10": [109, 116, 166], "PBEsol": [133, 127, 202], "LDA": [99.7, 99.4, 151]}, "mean_static_permittivity": {"r²SCAN+rVV10": 130, "PBEsol": 154, "LDA": 117}, "principal_static_permittivities": {"r²SCAN+rVV10": [107, 115, 169], "PBEsol": [119, 126, 216], "LDA": [95.6, 103, 152]}, "optical_permittivity_along_a_b_c": {"PBEsol on the r²SCAN+rVV10 structure": [7.33, 7.26, 8.26], "PBEsol": [7.28, 7.21, 8.22], "LDA": [7.72, 7.59, 8.51]}, "along c (the most polarisable axis in PBEsol)": {"static_permittivity's_numerical_range": {"r²SCAN+rVV10": [156, 179], "PBEsol": [185, 224], "LDA": [144, 160]}, "permittivity_between_fields_of_±1_MV_per_cm": {"r²SCAN+rVV10": 158, "PBEsol": 193, "LDA": 149}, "polarisation_gained_in_each_field_uC_per_cm2": {"r²SCAN+rVV10": [12.52, 15.32], "PBEsol": [13.61, 20.34], "LDA": [12.04, 14.14]}, "energy_stored_in_each_field_J_per_cm3": {"r²SCAN+rVV10": [5.92, 7.71], "PBEsol": [6.27, 10.33], "LDA": [5.78, 7.16]}}, "soft_mode_along_a_b_c_per_cm": {"r²SCAN+rVV10": [171, 63, 74], "PBEsol": [47, 54, 68], "LDA": [189, 68, 84]}, "its_share_of_the_ions'_permittivity": {"r²SCAN+rVV10": [0.12, 0.21, 0.27], "PBEsol": [0.12, 0.21, 0.3], "LDA": [0.12, 0.12, 0.21]}, "the_cell's_lowest_and_highest_optical_vibration_per_cm": {"PBEsol": [47, 3259]}, "gap_eV": {"r²SCAN+rVV10": 1.09, "PBEsol": 0.99, "LDA": 0.78, "HSE06": 1.84, "dielectric-dependent hybrid": 1.8}, "dielectric-dependent_hybrid's_share_of_exact_exchange": 0.131, "space_group": {"r²SCAN+rVV10": "P1, whose arrangement is itself polar", "PBEsol": "P1, whose arrangement is itself polar", "LDA": "P1, whose arrangement is itself polar"}, "a_b_c_A": {"r²SCAN+rVV10": [4.72, 4.583, 3.01], "PBEsol": [4.73, 4.591, 3.0], "LDA": [4.69, 4.522, 2.977]}, "angles_deg": {"r²SCAN+rVV10": [90.2, 90.2, 88.3], "PBEsol": [90.2, 90.3, 88.2], "LDA": [90.1, 90.2, 88.5]}, "volume_per_formula_unit_A3": {"r²SCAN+rVV10": 32.55, "PBEsol": 32.55, "LDA": 31.55}, "mean_polar_shift_of_Ti_along_a_b_c_A": {"r²SCAN+rVV10": [-0.033, -0.006, 0.005], "PBEsol": [-0.038, -0.009, 0.011], "LDA": [-0.024, 0.0, 0.002]}, "polarisation_of_the_ions'_shifts_by_formal_charges_uC_per_cm2": {"r²SCAN+rVV10": 6.7, "PBEsol": 7.8, "LDA": 5.3}, "what_explains_them_in_r²SCAN+rVV10": {"by_element": {"Ti": {"mean_bond_A": 1.948, "shortest_bond_A": 1.81, "coordination": 5.6, "largest_shift_A": 0.29, "mean_PBEsol_born_charge_along_a_b_c_e": [5.98, 5.87, 6.99]}, "Pb": {"mean_bond_A": 2.327, "shortest_bond_A": 2.28, "coordination": 6.0, "largest_shift_A": 0.18, "mean_PBEsol_born_charge_along_a_b_c_e": [3.5, 3.3, 4.47]}, "O": {"largest_shift_A": 0.52, "mean_PBEsol_born_charge_along_a_b_c_e": [-2.94, -2.91, -3.44]}, "H": {"mean_bond_A": 0.981, "shortest_bond_A": 0.978, "coordination": 1.0, "largest_shift_A": 0.25, "mean_PBEsol_born_charge_along_a_b_c_e": [0.53, 0.81, 0.4]}}, "framework's_bonds": {"ideal": 96, "lost": 0, "new": 0}, "valence_edge": {"over_the_mean_potential_at_the_oxygen_cores_eV": 123.97, "elements'_shares": {"O": 0.44, "Pb": 0.34, "Ti": 0.22}}, "conduction_edge": {"over_the_mean_potential_at_the_oxygen_cores_eV": 125.06, "elements'_shares": {"Ti": 0.94, "O": 0.05}}}, "changes": {"from": "rutile TiO₂, stress-free", "1000 over the mean static permittivity": {"r²SCAN+rVV10": 4.6, "PBEsol": 4.4, "LDA": 4.5, "methods_agree_on_the_sign": "yes"}, "the permittivity between fields of ±1 MV/cm along the most polarisable axis": {"r²SCAN+rVV10": -146.0, "PBEsol": -222.0, "LDA": -123.0, "methods_agree_on_the_sign": "yes"}, "the gap, in eV": {"r²SCAN+rVV10": -1.12, "PBEsol": -0.88, "LDA": -1.06, "HSE06": -1.56, "dielectric-dependent hybrid": -1.2, "methods_agree_on_the_sign": "yes"}}, "r²SCAN+rVV10_structure": {"cell_A": [[4.778, 4.644, 6.005], [4.8, 4.66, -6.035], [-4.64, 4.522, -6.017]], "fractional_positions": {"Ti": "0.1163 0.3631 0.0034; 0.9911 0.0084 0.9822; 0.3713 0.1021 0.0085; 0.1306 0.9076 0.4965; 0.0006 0.4720 0.5103; 0.3798 0.6254 0.4991; 0.2621 0.2510 0.5068; 0.6141 0.3714 0.4974; 0.4937 0.9948 0.5070; 0.8668 0.1323 0.4927; 0.2477 0.7381 0.0084; 0.6391 0.8661 0.0146; 0.5016 0.5262 0.9783; 0.8855 0.6185 0.0074; 0.7417 0.2336 0.0106", "Pb": "0.7716 0.7415 0.5238", "O": "0.1062 0.1053 0.5079; 0.2378 0.2709 0.7033; 0.4746 0.0344 0.7004; 0.0273 0.4649 0.3036; 0.0949 0.5989 0.9952; 0.2678 0.2223 0.3029; 0.1455 0.1498 0.9927; 0.3707 0.3347 0.0361; 0.6102 0.0829 0.0254; 0.0202 0.9719 0.7997; 0.2705 0.7265 0.7964; 0.1283 0.6707 0.4609; 0.3522 0.8405 0.5074; 0.5126 0.4691 0.7976; 0.2216 0.7802 0.1890; 0.3929 0.4051 0.4873; 0.5828 0.5798 0.5020; 0.7656 0.2175 0.8007; 0.4699 0.5342 0.1870; 0.6416 0.1648 0.4757; 0.8472 0.3431 0.5094; 0.7253 0.2927 0.1850; 0.9766 0.0447 0.1878; 0.7129 0.8057 0.7232; 0.0364 0.4834 0.7278; 0.4928 0.9954 0.2926; 0.4069 0.8982 0.0067; 0.7878 0.6938 0.2923; 0.6460 0.6569 0.9888; 0.8629 0.8438 0.0253; 0.8914 0.4218 0.9726; 0.9100 0.9394 0.4736", "H": "0.4606 0.2676 0.1857; 0.0365 0.7368 0.3110"}}, "notes_on_the_results": {"doubts": ["In PBEsol the cell is polar, so its permittivity may be a frozen ferroelectric's, and far from that at room temperature.", "In PBEsol and the LDA the gap is under 1 eV, where a functional's error in it weighs heavily on the permittivity."]}, "run_times": ["a search with the learned potential PET-MAD, 2 runs (50 atoms): 478 to 517 s each on 16 vCPUs (AMD EPYC).", "a search with the learned potential PET-MAD, 2 runs (50 atoms): 796 to 1,392 s each on 32 vCPUs (AMD EPYC, Intel Xeon).", "PBEsol relaxation in VASP, 14 runs (50 atoms): 323 to 1,370 s each on 32 vCPUs (AMD EPYC, Intel Xeon).", "PBEsol forces on displaced atoms in VASP, 32 runs (50 atoms): 1,525 to 5,400 s each on 32 vCPUs (AMD EPYC, Intel Xeon).", "r²SCAN+rVV10 relaxation in VASP, 4 runs (50 atoms): 819 to 1,773 s each on 32 vCPUs (AMD EPYC).", "PBEsol permittivity and Born charges by perturbation theory in VASP, 3 runs (50 atoms): 2,205 to 8,581 s each on 32 vCPUs (AMD EPYC).", "r²SCAN+rVV10 forces on displaced atoms in VASP, 21 runs (50 atoms): 756 to 2,259 s each on 32 vCPUs (AMD EPYC, Intel Xeon).", "r²SCAN+rVV10 relaxation under constant forces in VASP, 4 runs (50 atoms): 2,213 to 3,609 s each on 32 vCPUs (AMD EPYC).", "r²SCAN+rVV10 levels on a fine mesh in VASP (50 atoms): 1,339 s on 32 vCPUs (Intel Xeon).", "PBEsol relaxation under constant forces in VASP, 3 runs (50 atoms): 461 to 1,202 s each on 32 vCPUs (AMD EPYC, Intel Xeon).", "PBEsol levels on a fine mesh in VASP, 3 runs (50 atoms): 689 to 1,190 s each on 32 vCPUs (AMD EPYC, Intel Xeon).", "LDA relaxation in VASP, 3 runs (50 atoms): 406 to 1,269 s each on 32 vCPUs (AMD EPYC).", "LDA forces on displaced atoms in VASP, 11 runs (50 atoms): 218 to 4,044 s each on 32 vCPUs (AMD EPYC, Intel Xeon).", "LDA permittivity and Born charges by perturbation theory in VASP (50 atoms): 3,731 s on 32 vCPUs (AMD EPYC).", "LDA relaxation under constant forces in VASP, 3 runs (50 atoms): 598 to 1,257 s each on 32 vCPUs (AMD EPYC).", "LDA levels on a fine mesh in VASP (50 atoms): 1,286 s on 32 vCPUs (AMD EPYC).", "HSE06 single point in VASP, 2 runs (50 atoms): 1,446 to 1,870 s each on 32 vCPUs (AMD EPYC, Intel Xeon).", "dielectric-dependent hybrid single point in VASP (50 atoms): 1,772 s on 32 vCPUs (AMD EPYC)."]}